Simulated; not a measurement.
{"formula": "Sr3Ni4Cu4", "space_group": "I-43m", "property": "orbital make-up of the electronic states", "method": {"name": "r²SCAN, with Löwdin's projections of the states", "program": "our DFT code", "known_error": "In our tests on 61 crystals, our DFT code and VASP agreed within 0.05 eV on a centre and 1 point on a share nine times in ten, but another choice of orbitals often changes a share by 10 to 60% of itself, and typically moves a centre by 0.1 eV, or by 0.3 for an early metal's d and 0.7 for a metal's p."}, "notes": ["Our DFT code projects the states on free atoms' orbitals, made orthogonal by Löwdin's method, and our own script averages over energy, so counts and shares are approximate.", "A shell's centre is the mean energy of the middle 80% of its filled states, over all its element's atoms, and its marks are the means around their 10% and 90% points. Its count includes its share of the bonds, so a formally empty shell has one too.", "Energies are from the Fermi level, and states are counted down to −12 eV. A shell may have gaps between its marks, so its centre is a mean and needn't be a level. Weight in a distant band can pull a mark far out, and the centre too.", "Densities of states are of both spins, and are converged to about 5%, except beside narrow peaks and in dips. Those at the Fermi level are averaged over about 0.1 eV, so beside a steep edge they take in its tail.", "The rest of the states lies in shells that aren't named, such as most elements' outer s, or in no orbital, as between the atoms. Most metals' empty p shells aren't projected on, so their neighbours' counts and shares take in part of that weight.", "The empty d shell of Sr is projected on for the shares, and not for the counts.", "The d shell of Sr is wide enough to take in part of the neighbours' states, so its weight at the Fermi level can be too high."], "caution": "The crystal's structure or ground state is in some doubt; see the notes after the results.", "values": {"filled_shells": {"Ni 3d": {"electrons_per_atom": 9.0, "centre_eV": -1.33, "lower_mark_eV": -3.1, "upper_mark_eV": -0.4}, "Cu 3d": {"electrons_per_atom": 9.8, "centre_eV": -2.59, "lower_mark_eV": -3.2, "upper_mark_eV": -1.4}}, "states_at_the_fermi_level_per_eV_per_atom": 0.16, "mean_states_per_eV_per_atom_in_ranges_from_the_fermi_level": {"−1.5 to 0 eV": 1.84, "−0.3 to 0 eV": 1.12, "0 to 0.3 eV": 0.1, "0 to 1.5 eV": 0.41}, "shares_at_the_fermi_level_percent": {"Ni 3d": 52, "Sr 4d": 15, "Cu 3d": 9, "the rest": 24}, "states_at_the_fermi_level_per_eV_per_atom_of_its_element": {"Sr 4d": 0.091, "Ni 3d": 0.23, "Cu 3d": 0.042}}, "structure": {"cell": {"a": 7.387}, "sites": [["Sr", "6b", 0, 0.5, 0.5], ["Ni", "8c", 0.1156, 0.1156, 0.1156], ["Cu", "8c", 0.3022, 0.3022, 0.3022]], "relaxed_in": "r²SCAN", "starting_structure": "a calculated one from the Alexandria database"}, "ground_state": {"method": "r²SCAN", "program": "our DFT code", "energy_above_hull_meV_per_atom": 46, "magnetic_order": "none"}, "notes_on_the_results": {"notes": ["Within 1.5 eV of the Fermi level the density of states, per eV and atom and averaged over about 0.1 eV, is highest (2.83) at −0.85 eV. It stays above half of that from −1.08 to −0.18 eV. Within 1.5 eV of the Fermi level it is lowest (0.10) at +0.10 eV.", "The remaining notes are on the crystal's structure and ground state.", "The ground state's bands, in r²SCAN, touch or overlap only slightly, and that functional can close a real gap."]}, "run_times": {"this_property": ["Our DFT code, r²SCAN single point with density of states, 2 runs (11 atoms, 7×7×7 k-mesh, 13×13×13 k-mesh for the density of states): 24 to 25 s each on 16 vCPUs (AMD EPYC).", "Of these, the runs added for the analysis of the shells (methods run: r²SCAN) used 6.7 vCPU-minutes.", "Of these, the runs added for the analysis of the Fermi level (methods run: r²SCAN) used 6.4 vCPU-minutes.", "A calculation may also rest on runs that weren't added for it."]}}